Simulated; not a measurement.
{"reaction": "[Ga(C₂O₄)(H₂O)₄]⁺ + C₂O₄²⁻ ⇌ [Ga(C₂O₄)₂(H₂O)₂]⁻ + 2 H₂O", "what": "Binding of C₂O₄²⁻, to give Ga(III) with 2 × oxalate, at a net charge of −1", "ligand": {"name": "oxalate", "as_a_neutral_molecule": "C₂H₂O₄", "SMILES_without_its_movable_protons,_and_with_its_donors_numbered": "[O-:1]C(=[O:2])C([O-:3])=[O:4]"}, "about": "An equilibrium in water at 25 °C and infinite dilution, of the sort that decides what wet etches, cleans and polishes dissolve and keep in solution. A complex here has one central atom, and is given in its lowest form found, with whatever number of bound waters that has. Ions and ligands are crossed to fill series, so many of these species would really precipitate, polymerise or react further, or form too slowly to be seen, and none of that is considered.", "series": ["Binding of C₂O₄²⁻, to give M(III) with 2 × oxalate, at a net charge of −1", "Binding of L, with a charge of −2, to give Ga(III) with 2 × L, at a net charge of −1", "Binding of C₂O₄²⁻, to give Ga(III) with n × oxalate, at a net charge of +3 − 2n"], "method": {"solvent": "There are two models of the water, both inside a continuum. The fuller one gives each solute 12 explicit outer waters, beyond any that are bound to its centre. The other has no outer waters. The continuum has no hydrogen bonds, and hydrates small or highly charged ions too weakly, so without outer waters a reaction that neutralises charge is often too favourable by many powers of ten.", "structures": "The learned potential OrbMol-v2, with a cheap continuum and corrections from DFT, searched the number of bound waters, the donors, the protons' places, the shape and the conformation. The lowest forms were then relaxed in B3LYP-D4 by PySCF, in C-PCM water with SMD's radii, with def2-SVP on H to F, def2-TZVP on heavier atoms (less the main groups' f functions), and diffuse functions on N, chalcogens and halogens. They were ranked by their free energy in ωB97M-V, the main method, less 8 kJ/mol for each bound water, which is our estimate of its gain from outer waters. The lowest was given outer waters, as were any close second and any likely form with one or two more bound waters, which may last only among outer ones. The lowest of those was then taken, by that method and the potential's vibrations, or by DFT's own where those were in doubt. It's used in every method. The model with no outer waters uses the form from which that cluster was begun, which needn't be its own lowest. Except under its clusters, a species is described below as it is with no outer waters.", "outer_waters": "The learned potential searched about 250 arrangements of the outer waters on that form, and B3LYP-D4 relaxed the whole of the likeliest cluster in which the solute keeps its protons and ligands. Its vibrations are from one-sided differences of DFT's forces, less the potential's estimate of their anharmonic error. A solute X has the chemical potential of X(H₂O)₁₂, less that of (H₂O)₁₂ at a twelfth of the liquid's concentration. One minimum so stands for the liquid's many arrangements. Bound waters may come off as it relaxes, which leaves more than 12 outer ones, and those further ones are subtracted at water's own chemical potential. The solute's conformation isn't searched again among the waters, so it may keep an inner hydrogen bond that they would really open. A free ligand, or an ion with only water's ligands, usually has the mean of two or three independent searches. Any CCSD(T) value with outer waters is ωB97M-V's, plus what CCSD(T) changes in the reaction without them, in which each proton is for this counted as H₃O⁺ less H₂O. There is none if a species has another form among the waters.", "free_energies": "All methods share the terms for nuclear motion: a rigid rotor with B3LYP-D4's unscaled harmonic vibrations, from differences of its forces, with Grimme's free-rotor entropy for modes under about 100 cm⁻¹. Small imaginary wavenumbers, which waters' nearly free turns often give, count as real. The terms include the spin's multiplicity and the symmetry number, which for a complex and its clusters is that of its donors on the nearest ideal polyhedron, halved if it's chiral and its ligand isn't. A linear complex has the whole molecule's, if that is larger. Other forms, conformers and orbital degeneracy aren't counted. Solutes are at 1 mol/L, and water is the pure liquid.", "energies": "Final energies are single points by PySCF, in the def2-TZVPD basis with density fitting, in SMD's continuum of water at 25 °C, with SMD18's radii for Br and I and at least 2 Å for each metal. Elements past Kr have def2's scalar-relativistic core potentials, and there is no other relativity, no spin–orbit coupling and no counterpoise correction. The second continuum is C-PCM, with 1.2 times the van der Waals radii (1.32 Å for H, and at least 2.4 Å for metals) and no surface tensions. The values in a vacuum are on the same structures. There most ions with two or more negative charges don't bind their last electrons, which only the basis holds in. CCSD(T) is a composite estimate of its basis limit in a vacuum, with ωB97M-V's solvation energy added: Hartree–Fock in quadruple zeta, MP2's correlation extrapolated from triple and quadruple zeta (both by PySCF), and Psi4's DLPNO-CCSD(T) less its local MP2 in triple zeta, with its normal cut-offs, but for a tight one on pairs and looser ones on triples. The bases are jun-cc-pV(n+d)Z for H, B to F and Al to Cl, cc-pwCVnZ for the d block, and aug-cc-pwCVnZ less its highest diffuse shell for the heavier p block, with core potentials from Cu on. The d block's outer cores and the heavier p block's d shells are correlated, and other cores are frozen. On 14 small reactions of ours, the local approximation was 0.014 eV (0.6% of their mean size) from canonical CCSD(T) on average, and at most 0.04 eV (3%), and bound every complex a little too weakly.", "water": "With outer waters, a water molecule's chemical potential is the step from (H₂O)₁₂ to (H₂O)₁₃, by the means of about 16 searches of each. Without them, it's that of one molecule in the continuum, at 55.34 mol/L.", "properties": "Charges, spins and Wiberg's bond orders are of ωB97M-V's orbitals in SMD, in intrinsic atomic orbitals that are built on the free atoms' Hartree–Fock orbitals. The frontier levels are that calculation's too, where the lowest empty one is often a diffuse state, and the dipole is about the centre of mass.", "tests": "Of 464 species that were searched again with twice the starts, 13 came out over 14 kJ/mol lower with outer waters, which is 2.5 powers of ten in a constant, and 13 as much higher. The largest fall was 25 kJ/mol. Of 925 searches of outer waters on ions that had several, 1 ended over 25 kJ/mol above their middle one, or the lower of two. Such a stray is left out, but wouldn't be noticed in a complex with a ligand, which nearly always has only one. In 189 reactions with no outer waters, ωB97M-V/def2-QZVPPD was 2.9 kJ/mol from the main method on average (4.2% of their free energies' mean size). In 189 reactions with no outer waters, ωB97M-V by Psi4 was 0.9 kJ/mol from the main method on average (1.3% of their free energies' mean size).", "runs": "The runs below include those on rival forms, whose warnings needn't apply to the forms that are used."}, "results": [{"model": "with 12 outer waters", "equation": "[Ga(C₂O₄)(H₂O)₄]⁺ + C₂O₄²⁻ ⇌ [Ga(C₂O₄)₂(H₂O)₂]⁻ + 2 H₂O", "known_error": "Against 553 binding constants that were measured, or follow from measured constants, ωB97M-V's values with 12 outer waters were 2.5 powers of ten off on average (50% of their mean size), with a mean error of +1.8. The other methods' average misses were: PBE0-D3(BJ) 3.3, r²SCAN-D4 2.9, CCSD(T) 2.5 (on 131). Between like-charged cases that differ only in the ion or the ligand, the 2741 changes were off by 67% of their measured mean size, and 92% of the 1754 of a power of ten or more had the right sign. Within one oxidation state, the 2708 changes were off by 67% of their measured mean size, and 92% of the 1736 of a power of ten or more had the right sign. The check of ωB97M-V, whose marks were 2 powers of ten, 50% and 85%, was missed. For the 172 with a ligand that we class, like this one, as binding by two donors, the mean error was +2.3, with a standard deviation of 1.8. For the 7 with this case's charges, the mean error was +0.3, with a standard deviation of 2.8. For the 7 with this ion, the mean error was +3.3, with a standard deviation of 3.2. For the 9 with this ligand, the mean error was +1.9, with a standard deviation of 1.5.", "scatter": "Independent searches of one solute's outer waters scatter by about 6 kJ/mol, which here is a standard deviation of about 1.5 in the value.", "log₁₀ K of binding": {"ωB97M-V": 6.3, "PBE0-D3(BJ)": 6.1, "r²SCAN-D4": 4.8, "CCSD(T)": 7.4}, "agreement": "The 4 methods agree in sign, and span 2.6, or 41% of ωB97M-V's value. They share the structures and the model of the water, whose errors aren't in that spread."}, {"model": "with no outer waters", "equation": "[Ga(C₂O₄)(H₂O)₄]⁺ + C₂O₄²⁻ ⇌ [Ga(C₂O₄)₂(H₂O)₂]⁻ + 2 H₂O", "known_error": "Against 553 binding constants that were measured, or follow from measured constants, ωB97M-V's values with no outer waters were 9.3 powers of ten off on average (185% of their mean size), with a mean error of +9.3. The other methods' average misses were: PBE0-D3(BJ) 10.0, r²SCAN-D4 10.1, LC-ωPBE-D3(BJ) 10.4, CCSD(T) 9.1 (on 188). Between like-charged cases that differ only in the ion or the ligand, the 2741 changes were off by 121% of their measured mean size, and 93% of the 1754 of a power of ten or more had the right sign. Within one oxidation state, the 2708 changes were off by 120% of their measured mean size, and 93% of the 1736 of a power of ten or more had the right sign. The check of ωB97M-V, whose marks were 2 powers of ten, 50% and 85%, was missed. For the 172 with a ligand that we class, like this one, as binding by two donors, the mean error was +9.8, with a standard deviation of 4.6. For the 7 with this case's charges, the mean error was +9.1, with a standard deviation of 3.3. For the 7 with this ion, the mean error was +16.2, with a standard deviation of 8.6. For the 9 with this ligand, the mean error was +8.8, with a standard deviation of 1.9.", "log₁₀ K of binding": {"ωB97M-V": 20.5, "PBE0-D3(BJ)": 20.2, "r²SCAN-D4": 20.2, "LC-ωPBE-D3(BJ)": 20.8, "CCSD(T)": 21.7}, "agreement": "The 5 methods agree in sign, and span 1.5, or 7% of ωB97M-V's value. They share the structures and the model of the water, whose errors aren't in that spread.", "in_another_continuum": {"ωB97M-V in C-PCM": 30.4}}], "free_energy's_parts_kJ_per_mol": {"ωB97M-V energy in a vacuum": -1181.3, "ωB97M-V SMD solvation": 1076.7, "B3LYP-D4 nuclear motion, with spin and symmetry": -12.5, "total with no outer waters": -117.2, "ωB97M-V change to the model with outer waters": 81.5, "total with 12 outer waters": -35.7}, "species": [{"species": "[Ga(C₂O₄)(H₂O)₄]⁺", "spin": "singlet", "coordination_number": 6, "shape": "octahedral", "opposite_each_other": ["H₂O and H₂O", "H₂O and carboxyl O of C₂O₄", "H₂O and carboxyl O of C₂O₄"], "bonds_to_the_centre": [{"donor": "carboxyl O of C₂O₄", "B3LYP-D4_lengths_Å": [1.943, 1.948], "ωB97M-V_bond_orders": [0.46, 0.45]}, {"donor": "H₂O", "B3LYP-D4_lengths_Å": [2.003, 2.015, 2.034, 2.038], "ωB97M-V_bond_orders": [0.39, 0.39, 0.37, 0.37]}], "ωB97M-V_charges_e": {"Ga": 1.39, "C₂O₄": -1.36, "H₂O, on average": 0.24}, "most_positive_proton": {"on": "O", "ωB97M-V_charge_e": 0.457, "B3LYP-D4_bond_length_Å": 0.974}, "ωB97M-V_levels_eV": {"highest filled": -10.238, "lowest empty": 0.292}, "ωB97M-V_dipole_D": 30.27, "ωB97M-V_SMD_solvation_energy_kJ_per_mol": -615.8, "CCSD_T1_diagnostic": 0.0145, "B3LYP-D4_zero_point_energy_kJ_per_mol": 335.6, "symmetry_number": 2, "searched": {"relaxations by the learned potential": 660, "constitutions ranked by DFT": 45, "forms that DFT began to relax": 11}, "its_clusters_with_outer_waters": [{"hydrogen_bonds_given_to_the_outer_waters": 8, "hydrogen_bonds_taken_from_them": 3, "ωB97M-V_charge_on_them_e": 0.58, "B3LYP-D4_bonds_to_the_centre_Å": {"carboxyl O of C₂O₄": [1.995, 1.997], "H₂O": [1.961, 1.983, 2.003, 2.017]}, "ωB97M-V_chemical_potential_less_that_with_no_outer_waters_kJ_per_mol": -63.1}]}, {"species": "C₂O₄²⁻", "spin": "singlet", "ωB97M-V_most_negative_donor's_charge_e": -0.78, "ωB97M-V_levels_eV": {"highest filled": -8.676, "lowest empty": 1.176}, "ωB97M-V_dipole_D": 0.0, "ωB97M-V_SMD_solvation_energy_kJ_per_mol": -932.7, "CCSD_T1_diagnostic": 0.0196, "B3LYP-D4_zero_point_energy_kJ_per_mol": 61.3, "symmetry_number": 4, "searched": {"relaxations by the learned potential": 176, "constitutions ranked by DFT": 1, "forms that DFT began to relax": 2}, "its_clusters_with_outer_waters": [{"hydrogen_bonds_given_to_the_outer_waters": 0, "hydrogen_bonds_taken_from_them": 8, "ωB97M-V_charge_on_them_e": -0.58, "ωB97M-V_chemical_potential_less_that_with_no_outer_waters_kJ_per_mol": -24.8}, {"hydrogen_bonds_given_to_the_outer_waters": 0, "hydrogen_bonds_taken_from_them": 8, "ωB97M-V_charge_on_them_e": -0.53, "ωB97M-V_chemical_potential_less_that_with_no_outer_waters_kJ_per_mol": -19.6}, {"hydrogen_bonds_given_to_the_outer_waters": 0, "hydrogen_bonds_taken_from_them": 8, "ωB97M-V_charge_on_them_e": -0.59, "ωB97M-V_chemical_potential_less_that_with_no_outer_waters_kJ_per_mol": -25.5}]}, {"species": "[Ga(C₂O₄)₂(H₂O)₂]⁻", "spin": "singlet", "coordination_number": 6, "shape": "octahedral", "opposite_each_other": ["H₂O and carboxyl O of C₂O₄", "H₂O and carboxyl O of C₂O₄", "carboxyl O of C₂O₄ and carboxyl O of C₂O₄"], "bonds_to_the_centre": [{"donor": "carboxyl O of C₂O₄", "B3LYP-D4_lengths_Å": [1.956, 1.958, 1.972, 1.976], "ωB97M-V_bond_orders": [0.44, 0.44, 0.43, 0.42]}, {"donor": "H₂O", "B3LYP-D4_lengths_Å": [2.05, 2.069], "ωB97M-V_bond_orders": [0.35, 0.34]}], "ωB97M-V_charges_e": {"Ga": 1.34, "C₂O₄, on average": -1.39, "H₂O, on average": 0.22}, "most_positive_proton": {"on": "O", "ωB97M-V_charge_e": 0.448, "B3LYP-D4_bond_length_Å": 0.973}, "ωB97M-V_levels_eV": {"highest filled": -10.065, "lowest empty": 0.603}, "ωB97M-V_dipole_D": 20.29, "ωB97M-V_SMD_solvation_energy_kJ_per_mol": -410.2, "CCSD_T1_diagnostic": 0.0163, "B3LYP-D4_zero_point_energy_kJ_per_mol": 272.1, "symmetry_number": 1.0, "searched": {"relaxations by the learned potential": 308, "constitutions ranked by DFT": 32, "forms that DFT began to relax": 5}, "B3LYP-D4_harmonic_wavenumbers_cm⁻¹": "42 47 54 59 80 98 120 143 163 173 201 209 227 247 275 290 334 351 355 356 381 488 490 495 512 564 568 591 594 700 710 794 797 852 853 906 910 1294 1304 1389 1407 1588 1592 1705 1706 1714 1724 3725 3728 3798 3799", "B3LYP-D4_atoms_Å": "Ga 0.000 0.000 0.000; O -1.265 0.763 -1.306; C -1.979 -0.122 -1.916; O -2.832 0.110 -2.766; C -1.676 -1.598 -1.485; O -0.762 -1.708 -0.578; O -2.283 -2.532 -1.997; O 0.733 1.700 0.632; C 0.175 2.159 1.703; O 0.478 3.204 2.268; C -0.973 1.253 2.264; O -1.180 0.185 1.574; O -1.586 1.584 3.275; O 1.453 0.020 -1.473; O 1.355 -1.070 1.105; H 1.111 0.234 -2.358; H 1.610 -1.936 0.743; H 1.956 -0.807 -1.573; H 2.185 -0.600 1.301", "its_clusters_with_outer_waters": [{"hydrogen_bonds_given_to_the_outer_waters": 4, "hydrogen_bonds_taken_from_them": 7, "ωB97M-V_charge_on_them_e": -0.01, "B3LYP-D4_bonds_to_the_centre_Å": {"carboxyl O of C₂O₄": [1.981, 1.989, 1.995, 1.999], "H₂O": [1.989, 1.999]}, "ωB97M-V_chemical_potential_less_that_with_no_outer_waters_kJ_per_mol": -23.0}], "the_first_cluster's_B3LYP-D4_atoms_Å": "Ga 0.000 0.000 0.000; O -1.758 0.822 -0.462; C -2.686 -0.020 -0.722; O -3.850 0.256 -1.020; C -2.239 -1.515 -0.654; O -0.997 -1.678 -0.341; O -3.030 -2.418 -0.908; O 0.825 1.745 0.477; C 0.849 1.999 1.734; O 1.455 2.938 2.255; C 0.038 0.987 2.605; O -0.441 -0.003 1.950; O -0.091 1.188 3.813; O 0.581 0.261 -1.884; O 1.715 -0.933 0.430; H 0.016 -0.149 -2.612; H 1.687 -1.916 0.634; H 1.534 0.043 -2.043; H 2.404 -0.794 -0.273; O -0.918 -0.623 -3.832; H -0.403 -0.735 -4.645; H -1.506 -1.424 -3.784; O 0.597 -3.499 -1.712; H 1.228 -2.941 -2.193; H -0.038 -2.862 -1.311; O 1.645 -3.541 0.850; H 2.529 -3.927 0.947; H 1.363 -3.755 -0.069; O -2.582 -2.777 -3.754; H -2.001 -3.576 -3.760; H -2.938 -2.748 -2.847; O 4.187 2.918 1.456; H 4.545 2.233 2.041; H 3.244 2.993 1.713; O 3.210 -0.219 -1.665; H 3.635 0.676 -1.518; H 3.829 -0.751 -2.187; O 1.625 3.474 -1.554; H 1.150 3.163 -2.340; H 1.287 2.909 -0.824; O 4.110 2.254 -1.247; H 3.285 2.739 -1.481; H 4.209 2.430 -0.281; O -4.408 2.980 -1.253; H -4.225 2.016 -1.168; H -5.344 3.032 -1.499; O -0.860 -4.924 -3.572; H -0.274 -4.468 -2.921; H -0.308 -5.059 -4.357; O 2.140 3.389 4.937; H 1.839 3.189 4.024; H 2.823 4.065 4.822; O -1.648 -0.676 5.186; H -1.703 -0.345 6.094; H -1.095 -0.013 4.712"}], "run_times": ["a search by a learned potential (OrbMol-v2, with a cheap continuum), with single points by B3LYP-D4 in C-PCM water in PySCF (22 atoms): 138 s on 16 vCPUs (Intel Xeon).", "relaxation of the likeliest forms by B3LYP-D4 in C-PCM water, in PySCF, 3 runs (19 to 22 atoms): 194 to 648 s each on 8 vCPUs (AMD EPYC, Intel Xeon).", "a search by a learned potential (OrbMol-v2, with a cheap continuum), with single points and forces by B3LYP-D4 in C-PCM water in PySCF, 3 runs (22 to 25 atoms): 332 to 896 s each on 16 vCPUs (AMD EPYC, Intel Xeon).", "a search by a learned potential (OrbMol-v2, with a cheap continuum), with single points by B3LYP-D4 in C-PCM water in PySCF, 2 runs (3 to 6 atoms): 18 to 52 s each on 8 vCPUs (AMD EPYC).", "relaxation of the likeliest forms by B3LYP-D4 in C-PCM water, in PySCF, 2 runs (3 to 6 atoms): 17 to 27 s each on 4 vCPUs (AMD EPYC).", "vibrations by B3LYP-D4 in C-PCM water, in PySCF, 2 runs (3 to 6 atoms): 5 to 36 s each on 4 vCPUs (AMD EPYC).", "def2-TZVPD single points in PySCF, in four functionals in SMD water, and in ωB97M-V also in C-PCM and a vacuum, 6 runs (3 to 22 atoms): 11 to 1,249 s each on 4 vCPUs (AMD EPYC, Intel Xeon).", "vibrations by B3LYP-D4 in C-PCM water, in PySCF, 2 runs (19 atoms): 427 to 655 s each on 16 vCPUs (Intel Xeon).", "a search of outer waters by a learned potential (OrbMol-v2, with a cheap continuum), 5 runs (42 to 55 atoms): 415 to 1,251 s each on 32 vCPUs (AMD EPYC, Intel Xeon).", "relaxation with outer waters by B3LYP-D4 in C-PCM water, in PySCF, 5 runs (42 to 55 atoms): 591 to 2,362 s each on 16 vCPUs (AMD EPYC, Intel Xeon).", "vibrations with outer waters by B3LYP-D4 in C-PCM water, in PySCF, 9 runs (42 to 55 atoms): 1,340 to 2,226 s each on 32 vCPUs (AMD EPYC, Intel Xeon).", "def2-TZVPD single points in PySCF, in three functionals in SMD water, 2 runs (55 atoms): 757 to 854 s each on 32 vCPUs (AMD EPYC).", "def2-TZVPD single points in PySCF, in three functionals in SMD water, 3 runs (42 atoms): 539 to 714 s each on 16 vCPUs (AMD EPYC).", "def2-TZVPD single points in PySCF, in four functionals in SMD water, and in ωB97M-V also in C-PCM and a vacuum (19 atoms): 533 s on 8 vCPUs (AMD EPYC)."]}